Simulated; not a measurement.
{"formula": "CrCo3Ni", "space_group": "P-1", "property": "relaxed structure and formation energy", "method": {"name": "r²SCAN", "program": "dft", "known_error": "On magnetic metals in our tests, it missed measured formation enthalpies by 0.08 eV per atom and volumes by 2% on average. Its competing phases and elements may have used any of our builds. Put on one zero, their energies agreed within 0.13 meV per atom in nine of ten, but about one magnetic run in fifty ended in another state."}, "notes": ["A learned potential took the relaxation's first steps, and DFT finished it. No distortion of lower symmetry was looked for, except any that an order of spins or orbitals brings, so the crystal may be unstable against one.", "The hull is built from a list of measured and predicted phases of these elements, in the same method. Most of those were relaxed by a learned potential and then loosely by DFT, which in a few left the potential's cell as it was.", "In our tests the cohesive energies of 22 transition metals missed by 0.4 eV per atom on average, and a compound carries its elements' errors in proportion.", "The states at the Fermi level are averaged over about 0.1 eV.", "A label such as Co1 counts that element's sites, in the structure's order.", "The formation energy is relative to antiferromagnetic bcc Cr, ferromagnetic fcc Co (lower in r²SCAN than its usual form) and ferromagnetic fcc Ni.", "Our list of phases has no other structure of this formula, so none was compared.", "r²SCAN puts the magnetic metals Cr, Fe and Co too low in energy beside many of their compounds, so one that has been made can seem unstable, most of all where that element is among its competing phases. In our tests, the formation energies of CoSb, Co₂P, Zr₂Co, HfCo₂, FeGe, FeSi and Cr₃Si lay about 0.1 to 0.2 eV per atom above measured ones, but those of Pt's alloys with Cr or Fe (CrPt₃, FePt, FePt₃ and Fe₃Pt) lay about as far below.", "r²SCAN can give a metal moments that are too large, or that the real one lacks, and can choose the wrong order."], "values": {"formation_energy_eV_per_atom": 0.151, "energy_above_hull_meV_per_atom": 168, "cohesive_energy_eV_per_atom": 4.31, "band_gap_eV": 0.0, "states_at_fermi_level_per_eV_per_atom": 0.84, "unenhanced_sommerfeld_coefficient_mJ_per_K2_per_mol_of_atoms": 1.98, "density_g_per_cm3": 8.66, "volume_Å3_per_atom": 11.02, "magnetic_order": "ferrimagnetic", "kind_of_order_is_decided_in_this_method": true, "net_moment_μB_per_formula_unit": 2.53, "dimensions_of_bonding": 3, "is_polar": false, "nearest_neighbours_Å": {"Co–Co": 2.44, "Co–Ni": 2.44, "Cr–Co": 2.46}, "neighbours": {"Cr": "9 Co at 2.46 to 2.57 Å, 2 Ni at 2.49 and 2.51 Å and 1 Cr at 2.62 Å [anticuboctahedron]", "Co1": "6 Co at 2.44 to 2.56 Å, 4 Ni (1 at 2.44, 2 at 2.49 and 1 at 2.53 Å) and 2 Cr at 2.46 and 2.52 Å [anticuboctahedron]", "Co2": "4 Cr at 2.46 to 2.54 Å, 6 Co at 2.47 to 2.54 Å and 2 Ni at 2.52 and 2.53 Å [anticuboctahedron]", "Co3": "6 Co at 2.45 to 2.54 Å, 3 Cr (1 at 2.47, 1 at 2.50 and 1 at 2.57 Å) and 3 Ni (1 at 2.47 and 2 at 2.48 Å) [anticuboctahedron]", "Ni": "9 Co at 2.44 to 2.53 Å, 1 Ni at 2.47 Å and 2 Cr at 2.49 and 2.51 Å [anticuboctahedron]"}, "lowest_mixture_of_other_formulas": [{"formula": "Co3Ni", "space_group": "P6_3/mmc", "share_of_atoms": 0.8, "formation_energy_eV_per_atom": -0.021, "structure_is_from": "the Materials Project"}, {"formula": "Cr", "share_of_atoms": 0.2}], "energy_above_that_mixture_meV_per_atom": 168}, "structure": {"cell": {"a": 4.333, "b": 4.742, "c": 6.491, "alpha": 109.45, "beta": 89.96, "gamma": 117.03}, "sites": [["Cr", "2i", 0.141, 0.1045, 0.3428], ["Co", "2i", 0.0722, 0.3113, 0.054], ["Co", "2i", 0.2689, 0.7014, 0.4522], ["Co", "2i", 0.3283, 0.5007, 0.7554], ["Ni", "2i", 0.4629, 0.1007, 0.8535]], "relaxed_in": "r²SCAN", "before_relaxation": {"source": "a calculated one from the Alexandria database", "space_group": "P-1", "cell": {"a": 4.343, "b": 4.714, "c": 6.444, "alpha": 109.14, "beta": 90.02, "gamma": 117.34}, "sites": [["Cr", "2i", 0.1403, 0.1052, 0.3492], ["Co", "2i", 0.068, 0.3035, 0.0538], ["Co", "2i", 0.2674, 0.7003, 0.4543], ["Co", "2i", 0.331, 0.4991, 0.7525], ["Ni", "2i", 0.4654, 0.1019, 0.8499]]}}, "run_times": {"relaxation_and_ground_state": ["The learned potential PET-OMat, first guess at the structure, which DFT may not use (10 atoms): 8 s on 4 vCPUs (AMD EPYC).", "r²SCAN single point, with its SCF unconverged (10 atoms, 90 k-points, spin-polarised): 6.2 min on 4 vCPUs (Intel Xeon).", "r²SCAN single point (10 atoms, 90 k-points, spin-polarised): 84 s on 16 vCPUs (Intel Xeon).", "r²SCAN relaxation, 3 runs (10 atoms, 360 k-points, spin-polarised): from 54 s (6 steps) to 2.4 min (10 steps) on 16 vCPUs (Intel Xeon), summing to 5.0 min.", "r²SCAN single point, 57 runs: from 11 s (10 atoms, 320 k-points, spin-polarised, light settings) to 2.7 min (20 atoms, 192 k-points, spin-polarised, light settings) on 16 vCPUs, summing to 45 min.", "r²SCAN single point with band energies, 3 runs (10 atoms, 880 k-points, spin-polarised): from 41 s (bands at 341 k-points) to 75 s (bands at 342 k-points) on 16 vCPUs, summing to 3.1 min.", "Together these used 15 vCPU-hours."]}}